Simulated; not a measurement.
{"series": "dissociative adsorption, as the cover of the other sites changes (reaction: BH₃(g) → BH₂* + H*; crystal: Si; face: (001)-2×1 with rebonded SB steps; at the two atoms of the upper terrace's last dimer (bare Si and bare Si))", "what_changes": "the cover of the other sites", "about": "These values are gathered from the members' own records, and the series may have further members that aren't given here. A pair of members is compared in the methods that have both. The methods disagree on it if two put it in opposite orders, each by more than any stated margin, and it's otherwise too close to tell if one is within that margin. Signs are counted likewise. A percentage is null where the mean size is within the margin. Agreement between methods doesn't show that they're right.", "quantities": [{"quantity": "the barrier from the lowest earlier minimum on the surface to the saddle, in eV", "methods_and_checks": [{"for": ["H"], "about": "Plane-wave PAW DFT on slabs in the DFT code, with no zero-point terms. A learned potential proposed the structures, r²SCAN+rVV10 converged them, and any other method is a single point on those. This sort of step missed our check against measurements. Against 3 measured activation energies of hydrides' and HCl's sticking on Si(001) and Ge(001), with zero-point terms added and the lowest of our mechanisms for each, r²SCAN+rVV10 was off by 0.33 eV on average (98% of their mean size), and too low in each. On the same structures the error was 0.26 eV (77%) in HSE06-D3(BJ), 0.21 eV (62%) in rev-vdW-DF2, 0.19 eV (57%) in RPBE. An apparent activation energy of sticking is only a rough measure of the saddle's energy from the gas. RPBE has no dispersion term, so can put a state that dispersion binds, as it does a large adsorbed molecule, far too high. The methods' agreement is therefore also counted without it. A value “on a cluster” is a hybrid's on the slab, corrected to the named method on a cluster that is cut from it, and so isn't independent of that hybrid's."}, {"for": ["none"], "about": "Plane-wave PAW DFT on slabs in the DFT code, with no zero-point terms. A learned potential proposed the structures, r²SCAN+rVV10 converged them, and any other method is a single point on those. This sort of step missed our check against measurements. Against 3 measured activation energies of hydrides' and HCl's sticking on Si(001) and Ge(001), with zero-point terms added and the lowest of our mechanisms for each, r²SCAN+rVV10 was off by 0.33 eV on average (98% of their mean size), and too low in each. On the same structures the error was 0.26 eV (77%) in HSE06-D3(BJ), 0.21 eV (62%) in rev-vdW-DF2, 0.19 eV (57%) in RPBE. An apparent activation energy of sticking is only a rough measure of the saddle's energy from the gas. RPBE has no dispersion term, so can put a state that dispersion binds, as it does a large adsorbed molecule, far too high. The methods' agreement is therefore also counted without it."}], "members": [{"member": "H", "note": "Its own record lists a doubt. In its lowest product a fragment is also bonded to a further atom of the surface, and other members may have missed such a form.", "r²SCAN+rVV10": 0.08, "CCSD(T) on a cluster": 0.01, "HSE06-D3(BJ)": 0.08, "rev-vdW-DF2": 0.07, "RPBE": 0.07, "ωB97M-V on a cluster": 0.01}, {"member": "none", "note": "Its own record lists a doubt. In one of its states a bare dimer is flat, and the methods disagree on what that costs. In its lowest product a fragment is also bonded to a further atom of the surface, and other members may have missed such a form.", "r²SCAN+rVV10": 0.1, "HSE06-D3(BJ)": 0.1, "rev-vdW-DF2": 0.09, "RPBE": 0.1}], "agreement": {"margin": 0.03, "all methods but CCSD(T) on a cluster and RPBE and ωB97M-V on a cluster": {"on_each_member's_sign": {"agree": 2, "disagree": 0}, "on_each_pair's_order": {"agree": 0, "disagree": 0, "too_close_to_tell": 1}}, "all methods": {"on_each_member's_sign": {"agree": 1, "disagree": 0, "too_close_to_tell": 1}, "on_each_pair's_order": {"agree": 0, "disagree": 0, "too_close_to_tell": 1}}, "HSE06-D3(BJ) against r²SCAN+rVV10": {"on_each_member's_sign": {"agree": 2, "disagree": 0}, "on_each_pair's_order": {"agree": 0, "disagree": 0, "too_close_to_tell": 1}, "mean_difference": 0.0, "mean_absolute_difference_as_percent_of_the_mean_size": 0.0, "mean_absolute_difference_in_changes_between_members_as_percent_of_their_mean_size": null}, "rev-vdW-DF2 against r²SCAN+rVV10": {"on_each_member's_sign": {"agree": 2, "disagree": 0}, "on_each_pair's_order": {"agree": 0, "disagree": 0, "too_close_to_tell": 1}, "mean_difference": -0.01, "mean_absolute_difference_as_percent_of_the_mean_size": 11.1, "mean_absolute_difference_in_changes_between_members_as_percent_of_their_mean_size": null}, "RPBE against r²SCAN+rVV10": {"on_each_member's_sign": {"agree": 2, "disagree": 0}, "on_each_pair's_order": {"agree": 0, "disagree": 0, "too_close_to_tell": 1}, "mean_difference": -0.005, "mean_absolute_difference_as_percent_of_the_mean_size": 5.6, "mean_absolute_difference_in_changes_between_members_as_percent_of_their_mean_size": null}}}, {"quantity": "the largest rise on the whole way from the reactants to the products, any desorption included, in eV", "methods_and_checks": [{"for": ["H"], "about": "Plane-wave PAW DFT on slabs in the DFT code, with no zero-point terms. A learned potential proposed the structures, r²SCAN+rVV10 converged them, and any other method is a single point on those. This sort of step missed our check against measurements. Against 3 measured activation energies of hydrides' and HCl's sticking on Si(001) and Ge(001), with zero-point terms added and the lowest of our mechanisms for each, r²SCAN+rVV10 was off by 0.33 eV on average (98% of their mean size), and too low in each. On the same structures the error was 0.26 eV (77%) in HSE06-D3(BJ), 0.21 eV (62%) in rev-vdW-DF2, 0.19 eV (57%) in RPBE. An apparent activation energy of sticking is only a rough measure of the saddle's energy from the gas. RPBE has no dispersion term, so can put a state that dispersion binds, as it does a large adsorbed molecule, far too high. The methods' agreement is therefore also counted without it. A value “on a cluster” is a hybrid's on the slab, corrected to the named method on a cluster that is cut from it, and so isn't independent of that hybrid's."}, {"for": ["none"], "about": "Plane-wave PAW DFT on slabs in the DFT code, with no zero-point terms. A learned potential proposed the structures, r²SCAN+rVV10 converged them, and any other method is a single point on those. This sort of step missed our check against measurements. Against 3 measured activation energies of hydrides' and HCl's sticking on Si(001) and Ge(001), with zero-point terms added and the lowest of our mechanisms for each, r²SCAN+rVV10 was off by 0.33 eV on average (98% of their mean size), and too low in each. On the same structures the error was 0.26 eV (77%) in HSE06-D3(BJ), 0.21 eV (62%) in rev-vdW-DF2, 0.19 eV (57%) in RPBE. An apparent activation energy of sticking is only a rough measure of the saddle's energy from the gas. RPBE has no dispersion term, so can put a state that dispersion binds, as it does a large adsorbed molecule, far too high. The methods' agreement is therefore also counted without it."}], "members": [{"member": "H", "note": "Its own record lists a doubt. In its lowest product a fragment is also bonded to a further atom of the surface, and other members may have missed such a form.", "r²SCAN+rVV10": 0.08, "CCSD(T) on a cluster": 0.01, "HSE06-D3(BJ)": 0.08, "rev-vdW-DF2": 0.07, "RPBE": 0.07, "ωB97M-V on a cluster": 0.01}, {"member": "none", "note": "Its own record lists a doubt. In one of its states a bare dimer is flat, and the methods disagree on what that costs. In its lowest product a fragment is also bonded to a further atom of the surface, and other members may have missed such a form.", "r²SCAN+rVV10": 0.1, "HSE06-D3(BJ)": 0.1, "rev-vdW-DF2": 0.09, "RPBE": 0.1}], "agreement": {"margin": 0.03, "all methods but CCSD(T) on a cluster and RPBE and ωB97M-V on a cluster": {"on_each_member's_sign": {"agree": 2, "disagree": 0}, "on_each_pair's_order": {"agree": 0, "disagree": 0, "too_close_to_tell": 1}}, "all methods": {"on_each_member's_sign": {"agree": 1, "disagree": 0, "too_close_to_tell": 1}, "on_each_pair's_order": {"agree": 0, "disagree": 0, "too_close_to_tell": 1}}, "HSE06-D3(BJ) against r²SCAN+rVV10": {"on_each_member's_sign": {"agree": 2, "disagree": 0}, "on_each_pair's_order": {"agree": 0, "disagree": 0, "too_close_to_tell": 1}, "mean_difference": 0.0, "mean_absolute_difference_as_percent_of_the_mean_size": 0.0, "mean_absolute_difference_in_changes_between_members_as_percent_of_their_mean_size": null}, "rev-vdW-DF2 against r²SCAN+rVV10": {"on_each_member's_sign": {"agree": 2, "disagree": 0}, "on_each_pair's_order": {"agree": 0, "disagree": 0, "too_close_to_tell": 1}, "mean_difference": -0.01, "mean_absolute_difference_as_percent_of_the_mean_size": 11.1, "mean_absolute_difference_in_changes_between_members_as_percent_of_their_mean_size": null}, "RPBE against r²SCAN+rVV10": {"on_each_member's_sign": {"agree": 2, "disagree": 0}, "on_each_pair's_order": {"agree": 0, "disagree": 0, "too_close_to_tell": 1}, "mean_difference": -0.005, "mean_absolute_difference_as_percent_of_the_mean_size": 5.6, "mean_absolute_difference_in_changes_between_members_as_percent_of_their_mean_size": null}}}, {"quantity": "the saddle's energy from the gas, in eV", "methods_and_checks": [{"for": ["H"], "about": "Plane-wave PAW DFT on slabs in the DFT code, with no zero-point terms. A learned potential proposed the structures, r²SCAN+rVV10 converged them, and any other method is a single point on those. This sort of step missed our check against measurements. Against 3 measured activation energies of hydrides' and HCl's sticking on Si(001) and Ge(001), with zero-point terms added and the lowest of our mechanisms for each, r²SCAN+rVV10 was off by 0.33 eV on average (98% of their mean size), and too low in each. On the same structures the error was 0.26 eV (77%) in HSE06-D3(BJ), 0.21 eV (62%) in rev-vdW-DF2, 0.19 eV (57%) in RPBE. An apparent activation energy of sticking is only a rough measure of the saddle's energy from the gas. RPBE has no dispersion term, so can put a state that dispersion binds, as it does a large adsorbed molecule, far too high. The methods' agreement is therefore also counted without it. A value “on a cluster” is a hybrid's on the slab, corrected to the named method on a cluster that is cut from it, and so isn't independent of that hybrid's."}, {"for": ["none"], "about": "Plane-wave PAW DFT on slabs in the DFT code, with no zero-point terms. A learned potential proposed the structures, r²SCAN+rVV10 converged them, and any other method is a single point on those. This sort of step missed our check against measurements. Against 3 measured activation energies of hydrides' and HCl's sticking on Si(001) and Ge(001), with zero-point terms added and the lowest of our mechanisms for each, r²SCAN+rVV10 was off by 0.33 eV on average (98% of their mean size), and too low in each. On the same structures the error was 0.26 eV (77%) in HSE06-D3(BJ), 0.21 eV (62%) in rev-vdW-DF2, 0.19 eV (57%) in RPBE. An apparent activation energy of sticking is only a rough measure of the saddle's energy from the gas. RPBE has no dispersion term, so can put a state that dispersion binds, as it does a large adsorbed molecule, far too high. The methods' agreement is therefore also counted without it."}], "members": [{"member": "H", "note": "Its own record lists a doubt. In its lowest product a fragment is also bonded to a further atom of the surface, and other members may have missed such a form.", "r²SCAN+rVV10": -2.16, "CCSD(T) on a cluster": -1.89, "HSE06-D3(BJ)": -2.13, "rev-vdW-DF2": -1.96, "RPBE": -1.73, "ωB97M-V on a cluster": -2.1}, {"member": "none", "note": "Its own record lists a doubt. In one of its states a bare dimer is flat, and the methods disagree on what that costs. In its lowest product a fragment is also bonded to a further atom of the surface, and other members may have missed such a form.", "r²SCAN+rVV10": -2.03, "HSE06-D3(BJ)": -2.02, "rev-vdW-DF2": -1.81, "RPBE": -1.55}], "agreement": {"margin": 0.03, "all methods but CCSD(T) on a cluster and RPBE and ωB97M-V on a cluster": {"on_each_member's_sign": {"agree": 2, "disagree": 0}, "on_each_pair's_order": {"agree": 1, "disagree": 0}}, "all methods": {"on_each_member's_sign": {"agree": 2, "disagree": 0}, "on_each_pair's_order": {"agree": 1, "disagree": 0}}, "HSE06-D3(BJ) against r²SCAN+rVV10": {"on_each_member's_sign": {"agree": 2, "disagree": 0}, "on_each_pair's_order": {"agree": 1, "disagree": 0}, "mean_difference": 0.02, "mean_absolute_difference_as_percent_of_the_mean_size": 1.0, "mean_absolute_difference_in_changes_between_members_as_percent_of_their_mean_size": 15.4}, "rev-vdW-DF2 against r²SCAN+rVV10": {"on_each_member's_sign": {"agree": 2, "disagree": 0}, "on_each_pair's_order": {"agree": 1, "disagree": 0}, "mean_difference": 0.21, "mean_absolute_difference_as_percent_of_the_mean_size": 10.0, "mean_absolute_difference_in_changes_between_members_as_percent_of_their_mean_size": 15.4}, "RPBE against r²SCAN+rVV10": {"on_each_member's_sign": {"agree": 2, "disagree": 0}, "on_each_pair's_order": {"agree": 1, "disagree": 0}, "mean_difference": 0.455, "mean_absolute_difference_as_percent_of_the_mean_size": 21.7, "mean_absolute_difference_in_changes_between_members_as_percent_of_their_mean_size": 38.5}}}, {"quantity": "the adsorption energy, in eV", "methods_and_checks": [{"for": ["H"], "about": "Plane-wave PAW DFT on slabs in the DFT code, with no zero-point terms. A learned potential proposed the structures, r²SCAN+rVV10 converged them, and any other method is a single point on those. This sort of step missed our check against measurements. Against 3 measured activation energies of hydrides' and HCl's sticking on Si(001) and Ge(001), with zero-point terms added and the lowest of our mechanisms for each, r²SCAN+rVV10 was off by 0.33 eV on average (98% of their mean size), and too low in each. On the same structures the error was 0.26 eV (77%) in HSE06-D3(BJ), 0.21 eV (62%) in rev-vdW-DF2, 0.19 eV (57%) in RPBE. An apparent activation energy of sticking is only a rough measure of the saddle's energy from the gas. RPBE has no dispersion term, so can put a state that dispersion binds, as it does a large adsorbed molecule, far too high. The methods' agreement is therefore also counted without it. A value “on a cluster” is a hybrid's on the slab, corrected to the named method on a cluster that is cut from it, and so isn't independent of that hybrid's."}, {"for": ["none"], "about": "Plane-wave PAW DFT on slabs in the DFT code, with no zero-point terms. A learned potential proposed the structures, r²SCAN+rVV10 converged them, and any other method is a single point on those. This sort of step missed our check against measurements. Against 3 measured activation energies of hydrides' and HCl's sticking on Si(001) and Ge(001), with zero-point terms added and the lowest of our mechanisms for each, r²SCAN+rVV10 was off by 0.33 eV on average (98% of their mean size), and too low in each. On the same structures the error was 0.26 eV (77%) in HSE06-D3(BJ), 0.21 eV (62%) in rev-vdW-DF2, 0.19 eV (57%) in RPBE. An apparent activation energy of sticking is only a rough measure of the saddle's energy from the gas. RPBE has no dispersion term, so can put a state that dispersion binds, as it does a large adsorbed molecule, far too high. The methods' agreement is therefore also counted without it."}], "members": [{"member": "H", "note": "Its own record lists a doubt. In its lowest product a fragment is also bonded to a further atom of the surface, and other members may have missed such a form.", "r²SCAN+rVV10": -2.24, "CCSD(T) on a cluster": -1.9, "HSE06-D3(BJ)": -2.21, "rev-vdW-DF2": -2.03, "RPBE": -1.8, "ωB97M-V on a cluster": -2.12}, {"member": "none", "note": "Its own record lists a doubt. In one of its states a bare dimer is flat, and the methods disagree on what that costs. In its lowest product a fragment is also bonded to a further atom of the surface, and other members may have missed such a form.", "r²SCAN+rVV10": -2.12, "HSE06-D3(BJ)": -2.12, "rev-vdW-DF2": -1.9, "RPBE": -1.65}], "agreement": {"margin": 0.03, "all methods but CCSD(T) on a cluster and RPBE and ωB97M-V on a cluster": {"on_each_member's_sign": {"agree": 2, "disagree": 0}, "on_each_pair's_order": {"agree": 1, "disagree": 0}}, "all methods": {"on_each_member's_sign": {"agree": 2, "disagree": 0}, "on_each_pair's_order": {"agree": 1, "disagree": 0}}, "HSE06-D3(BJ) against r²SCAN+rVV10": {"on_each_member's_sign": {"agree": 2, "disagree": 0}, "on_each_pair's_order": {"agree": 1, "disagree": 0}, "mean_difference": 0.015, "mean_absolute_difference_as_percent_of_the_mean_size": 0.7, "mean_absolute_difference_in_changes_between_members_as_percent_of_their_mean_size": 25.0}, "rev-vdW-DF2 against r²SCAN+rVV10": {"on_each_member's_sign": {"agree": 2, "disagree": 0}, "on_each_pair's_order": {"agree": 1, "disagree": 0}, "mean_difference": 0.215, "mean_absolute_difference_as_percent_of_the_mean_size": 9.9, "mean_absolute_difference_in_changes_between_members_as_percent_of_their_mean_size": 8.3}, "RPBE against r²SCAN+rVV10": {"on_each_member's_sign": {"agree": 2, "disagree": 0}, "on_each_pair's_order": {"agree": 1, "disagree": 0}, "mean_difference": 0.455, "mean_absolute_difference_as_percent_of_the_mean_size": 20.9, "mean_absolute_difference_in_changes_between_members_as_percent_of_their_mean_size": 25.0}}}, {"quantity": "the reaction energy, in eV", "methods_and_checks": [{"for": ["H"], "about": "Plane-wave PAW DFT on slabs in the DFT code, with no zero-point terms. A learned potential proposed the structures, r²SCAN+rVV10 converged them, and any other method is a single point on those. This sort of step missed our check against measurements. Against 3 measured activation energies of hydrides' and HCl's sticking on Si(001) and Ge(001), with zero-point terms added and the lowest of our mechanisms for each, r²SCAN+rVV10 was off by 0.33 eV on average (98% of their mean size), and too low in each. On the same structures the error was 0.26 eV (77%) in HSE06-D3(BJ), 0.21 eV (62%) in rev-vdW-DF2, 0.19 eV (57%) in RPBE. An apparent activation energy of sticking is only a rough measure of the saddle's energy from the gas. RPBE has no dispersion term, so can put a state that dispersion binds, as it does a large adsorbed molecule, far too high. The methods' agreement is therefore also counted without it. A value “on a cluster” is a hybrid's on the slab, corrected to the named method on a cluster that is cut from it, and so isn't independent of that hybrid's."}, {"for": ["none"], "about": "Plane-wave PAW DFT on slabs in the DFT code, with no zero-point terms. A learned potential proposed the structures, r²SCAN+rVV10 converged them, and any other method is a single point on those. This sort of step missed our check against measurements. Against 3 measured activation energies of hydrides' and HCl's sticking on Si(001) and Ge(001), with zero-point terms added and the lowest of our mechanisms for each, r²SCAN+rVV10 was off by 0.33 eV on average (98% of their mean size), and too low in each. On the same structures the error was 0.26 eV (77%) in HSE06-D3(BJ), 0.21 eV (62%) in rev-vdW-DF2, 0.19 eV (57%) in RPBE. An apparent activation energy of sticking is only a rough measure of the saddle's energy from the gas. RPBE has no dispersion term, so can put a state that dispersion binds, as it does a large adsorbed molecule, far too high. The methods' agreement is therefore also counted without it."}], "members": [{"member": "H", "note": "Its own record lists a doubt. In its lowest product a fragment is also bonded to a further atom of the surface, and other members may have missed such a form.", "r²SCAN+rVV10": -2.64, "HSE06-D3(BJ)": -2.65, "rev-vdW-DF2": -2.46, "RPBE": -2.15}, {"member": "none", "note": "Its own record lists a doubt. In one of its states a bare dimer is flat, and the methods disagree on what that costs. In its lowest product a fragment is also bonded to a further atom of the surface, and other members may have missed such a form.", "r²SCAN+rVV10": -2.54, "HSE06-D3(BJ)": -2.6, "rev-vdW-DF2": -2.34, "RPBE": -2.01}], "agreement": {"margin": 0.03, "all methods but RPBE": {"on_each_member's_sign": {"agree": 2, "disagree": 0}, "on_each_pair's_order": {"agree": 1, "disagree": 0}}, "all methods": {"on_each_member's_sign": {"agree": 2, "disagree": 0}, "on_each_pair's_order": {"agree": 1, "disagree": 0}}, "HSE06-D3(BJ) against r²SCAN+rVV10": {"on_each_member's_sign": {"agree": 2, "disagree": 0}, "on_each_pair's_order": {"agree": 1, "disagree": 0}, "mean_difference": -0.035, "mean_absolute_difference_as_percent_of_the_mean_size": 1.4, "mean_absolute_difference_in_changes_between_members_as_percent_of_their_mean_size": 50.0}, "rev-vdW-DF2 against r²SCAN+rVV10": {"on_each_member's_sign": {"agree": 2, "disagree": 0}, "on_each_pair's_order": {"agree": 1, "disagree": 0}, "mean_difference": 0.19, "mean_absolute_difference_as_percent_of_the_mean_size": 7.3, "mean_absolute_difference_in_changes_between_members_as_percent_of_their_mean_size": 20.0}, "RPBE against r²SCAN+rVV10": {"on_each_member's_sign": {"agree": 2, "disagree": 0}, "on_each_pair's_order": {"agree": 1, "disagree": 0}, "mean_difference": 0.51, "mean_absolute_difference_as_percent_of_the_mean_size": 19.7, "mean_absolute_difference_in_changes_between_members_as_percent_of_their_mean_size": 40.0}}}]}